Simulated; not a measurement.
{"formula": "InGa5Sn4", "space_group": "P4/mmm", "property": "Bader charges", "method": {"name": "r²SCAN, with Bader's analysis of the density", "program": "our DFT code", "known_error": "In our tests on over 100 crystals, our DFT code's and VASP's mean charges of an element differed by 0.01 e in the median, and by about 0.3 e at most, in perchlorates, where our DFT code's match a calculation with all the electrons."}, "notes": ["A Bader charge is not an oxidation state: in a salt it's usually smaller, and in an alloy it also counts how the atoms share the space.", "Our own script averages the atoms' charges, and gives any maximum of the density on a bond between two like atoms of a non-metal or metalloid to those atoms.", "Electrons between the atoms, as in an electride, count as an atom's unless the density has a maximum there.", "The values leave out spin–orbit coupling.", "The remaining notes are on the crystal's structure and ground state.", "r²SCAN puts grey tin, the reference for Sn, about 0.1 eV per atom too far below white tin, the metal (against the real difference in Mehl et al., arXiv:2010.07168). So a metal's formation energy can be about 0.1 eV too high for each Sn atom, as our fit to measured intermetallics also finds, with a wide scatter. That changes its energy above the hull only where elemental Sn is a competing phase."], "structure": {"cell": {"a": 3.764, "c": 16.018}, "sites": [["In", "1a", 0, 0, 0], ["Ga", "1d", 0.5, 0.5, 0.5], ["Ga", "2h", 0.5, 0.5, 0.1036], ["Ga", "2h", 0.5, 0.5, 0.2989], ["Sn", "2g", 0, 0, 0.2], ["Sn", "2g", 0, 0, 0.3986]], "relaxed_in": "r²SCAN", "starting_structure": "a calculated one from the Alexandria database"}, "values": {"mean_charges_e": {"In": 0.15, "Ga": -0.04, "Sn": 0.02}, "mean_basin_volumes_Å3": {"In": 24.0, "Ga": 20.4, "Sn": 25.2}}, "ground_state": {"method": "r²SCAN", "program": "our DFT code", "energy_above_hull_meV_per_atom": 201, "magnetic_order": "none"}, "run_times": {"this_property": ["Our DFT code, r²SCAN single point with Bader charges (10 atoms, 392 k-points): 31 s on 4 vCPUs (AMD EPYC)."]}}